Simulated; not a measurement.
{"formula": "C14H20BClFeOSn", "space_group": "P-1", "property": "relaxed structure and formation energy", "method": {"name": "r²SCAN+rVV10", "program": "dft", "known_error": "On molecular and organic crystals with hydrogen in our tests, none with a Hubbard U, it put 14 formation energies 0.1 eV per atom below their measured enthalpies, and made volumes 5% too small, on average. Its competing phases and elements may have used any of our builds. Put on one zero, their energies agreed within 0.13 meV per atom in nine of ten, but about one magnetic run in fifty ended in another state."}, "notes": ["The values with spin–orbit coupling rest on a further run, with no atom moved. All the others leave it out.", "The hull is built from a list of measured and predicted phases of these elements, in the same method. Most of those were relaxed by a learned potential and then loosely by DFT, which in a few left the potential's cell as it was.", "In our tests the cohesive energies of 22 transition metals missed by 0.4 eV per atom on average, and a compound carries its elements' errors in proportion.", "The formation energy leaves out zero-point energy, which matters with so much hydrogen.", "The cohesive energy is relative to free atoms, and not to free molecules.", "An organic compound can lie far above the hull and still keep, since its bonds change only over high barriers.", "The groups are judged by their atoms' distances, and leave out bonds to metals.", "A label such as H1 counts that element's sites, in the structure's order.", "Our list of phases has no other structure of this formula, so none was compared.", "In a crystal of molecules, the gap in r²SCAN+rVV10 was typically 35 to 45% narrower than by G₀W₀ in our tests."], "values": {"formation_energy_eV_per_atom": -0.156, "energy_above_hull_meV_per_atom": 173, "cohesive_energy_eV_per_atom": 4.6, "band_gap_eV": 2.93, "gap_is_direct": false, "least_direct_gap_eV": 2.94, "density_g_per_cm3": 1.88, "volume_Å3_per_atom": 9.64, "magnetic_order": "none", "formation_energy_with_spin_orbit_eV_per_atom": -0.156, "band_gap_with_spin_orbit_eV": 2.9, "least_direct_gap_with_spin_orbit_eV": 2.91, "covalent_groups_of_non_metals_per_formula_unit": {"CH3": 2, "C7H9BO": 1, "C5H5": 1}, "dimensions_of_bonding": 0, "is_polar": false, "nearest_neighbours_Å": {"H–C": 1.08, "B–O": 1.39, "C–C": 1.42, "Fe–C": 2.03, "Sn–C": 2.12, "Sn–Cl": 2.47}, "neighbours": {"Fe": "10 C (3 at 2.03 and 7 at 2.04 Å)", "Sn": "3 C (1 at 2.12, 1 at 2.13 and 1 at 2.14 Å), 1 Cl at 2.47 Å and 1 O at 2.53 Å", "H1, H2, H3, H4, H5, H6, H7, H8, H9, H10, H11, H12, H13, H14, H15, H16, H17, H18, H19 and H20": "1 C at 1.08 to 1.10 Å", "B": "1 O at 1.39 Å and 2 C at 1.54 and 1.56 Å", "C1 and C12": "3 H at 1.09 Å and 1 Sn at 2.13 to 2.14 Å", "C2, C3, C4, C6, C7, C8, C9 and C11": "1 H at 1.08 Å, 2 C at 1.42 to 1.43 Å (C–C–C 108 to 109°) and 1 Fe at 2.03 to 2.04 Å", "C5": "2 C at 1.43 and 1.45 Å (108° apart), 1 Fe at 2.03 Å and 1 Sn at 2.12 Å", "C10": "2 C at 1.43 and 1.45 Å, 1 B at 1.54 Å and 1 Fe at 2.04 Å", "C13": "3 H at 1.09 Å and 1 O at 1.43 Å", "C14": "3 H (1 at 1.09 and 2 at 1.10 Å) and 1 B at 1.56 Å", "O": "1 B at 1.39 Å, 1 C at 1.43 Å (B–O–C 123°) and 1 Sn at 2.53 Å", "Cl": "1 Sn at 2.47 Å"}, "shortest_distances_of_other_pairs_Å": {"Fe–Sn": 3.63}, "lowest_mixture_of_other_formulas": [{"formula": "CH4", "space_group": "I-43m", "share_of_atoms": 0.641, "formation_energy_eV_per_atom": -0.258, "structure_is_from": "the Materials Project"}, {"formula": "C", "share_of_atoms": 0.231}, {"formula": "B2O3", "space_group": "Cmc2_1", "share_of_atoms": 0.043, "formation_energy_eV_per_atom": -2.582, "structure_is_from": "the Materials Project"}, {"formula": "SnCl2", "space_group": "Pnma", "share_of_atoms": 0.038, "formation_energy_eV_per_atom": -1.218, "structure_is_from": "the Materials Project"}, {"formula": "Fe2B", "space_group": "I4/mcm", "share_of_atoms": 0.026, "formation_energy_eV_per_atom": -0.257, "structure_is_from": "the Materials Project"}, {"formula": "Sn", "share_of_atoms": 0.013}, {"formula": "Fe", "share_of_atoms": 0.009}], "energy_above_that_mixture_meV_per_atom": 173}, "structure": {"cell": {"a": 6.813, "b": 7.466, "c": 15.124, "alpha": 86.93, "beta": 83.16, "gamma": 79.94}, "sites": [["Fe", "2i", 0.0036, 0.2307, 0.1365], ["Sn", "2i", 0.1459, 0.3521, 0.3464], ["H", "2i", 0.0024, 0.8371, 0.513], ["H", "2i", 0.0689, 0.9201, 0.612], ["H", "2i", 0.0552, 0.5928, 0.1408], ["H", "2i", 0.078, 0.0853, 0.9337], ["H", "2i", 0.1098, 0.0601, 0.7552], ["H", "2i", 0.1679, 0.4158, 0.9871], ["H", "2i", 0.2041, 0.7125, 0.566], ["H", "2i", 0.2357, 0.7585, 1.0032], ["H", "2i", 0.2875, 0.7164, 0.715], ["H", "2i", 0.2921, 0.7991, 0.3879], ["H", "2i", 0.3236, 0.4607, 0.4791], ["H", "2i", 0.3445, 0.0746, 0.0271], ["H", "2i", 0.338, 0.7039, 0.2226], ["H", "2i", 0.3662, 0.5327, 0.8677], ["H", "2i", 0.3562, 0.9722, 0.4494], ["H", "2i", 0.4146, 0.2602, 0.7759], ["H", "2i", 0.478, 0.4877, 0.377], ["H", "2i", 0.4678, 0.7864, 0.125], ["H", "2i", 0.4791, 0.2682, 0.4292], ["H", "2i", 0.4547, 0.1599, 0.6236], ["B", "2i", 0.3611, 0.9932, 0.2282], ["C", "2i", 0.0578, 0.7987, 0.5772], ["C", "2i", 0.1357, 0.4549, 0.1343], ["C", "2i", 0.1445, 0.9663, 0.8964], ["C", "2i", 0.162, 0.9526, 0.8019], ["C", "2i", 0.1937, 0.3328, 0.2062], ["C", "2i", 0.1952, 0.3606, 0.0529], ["C", "2i", 0.2275, 0.7935, 0.9333], ["C", "2i", 0.2555, 0.7713, 0.7808], ["C", "2i", 0.288, 0.1801, 0.0744], ["C", "2i", 0.2899, 0.1606, 0.1691], ["C", "2i", 0.2957, 0.6733, 0.8618], ["C", "2i", 0.3864, 0.3992, 0.416], ["C", "2i", 0.3874, 0.9027, 0.3864], ["C", "2i", 0.4437, 0.7951, 0.1974], ["O", "2i", 0.3412, 0.0364, 0.3171], ["Cl", "2i", 0.0628, 0.3415, 0.6453]], "relaxed_in": "r²SCAN+rVV10", "before_relaxation": {"source": "a measured one from the Crystallography Open Database", "space_group": "P-1", "cell": {"a": 6.913, "b": 7.593, "c": 15.305, "alpha": 87.07, "beta": 84.16, "gamma": 79.02}, "sites": [["Fe", "2i", 0.0011, 0.2312, 0.1373], ["Sn", "2i", 0.1417, 0.3539, 0.3461], ["H", "2i", 0.0086, 0.8228, 0.5204], ["H", "2i", 0.0587, 0.9021, 0.6086], ["H", "2i", 0.0619, 0.5793, 0.1433], ["H", "2i", 0.0831, 0.0751, 0.9285], ["H", "2i", 0.1199, 0.0433, 0.7587], ["H", "2i", 0.1699, 0.4127, 0.9975], ["H", "2i", 0.1879, 0.7181, 0.5724], ["H", "2i", 0.2332, 0.7661, 0.9983], ["H", "2i", 0.2923, 0.7178, 0.7247], ["H", "2i", 0.3097, 0.807, 0.3842], ["H", "2i", 0.3293, 0.4467, 0.4718], ["H", "2i", 0.3401, 0.0879, 0.0347], ["H", "2i", 0.3471, 0.7208, 0.2168], ["H", "2i", 0.3634, 0.5455, 0.8723], ["H", "2i", 0.3664, 0.9555, 0.4425], ["H", "2i", 0.4315, 0.2476, 0.7799], ["H", "2i", 0.4562, 0.4742, 0.3803], ["H", "2i", 0.4596, 0.8025, 0.1323], ["H", "2i", 0.468, 0.2778, 0.4251], ["H", "2i", 0.4688, 0.1559, 0.6249], ["B", "2i", 0.3589, 0.9936, 0.23], ["C", "2i", 0.0549, 0.7919, 0.5787], ["C", "2i", 0.1323, 0.4519, 0.1377], ["C", "2i", 0.1439, 0.9641, 0.896], ["C", "2i", 0.1645, 0.9466, 0.803], ["C", "2i", 0.1902, 0.3298, 0.2085], ["C", "2i", 0.1921, 0.3607, 0.0578], ["C", "2i", 0.2266, 0.7949, 0.9341], ["C", "2i", 0.2593, 0.7687, 0.7845], ["C", "2i", 0.2851, 0.1827, 0.0783], ["C", "2i", 0.2859, 0.1607, 0.1719], ["C", "2i", 0.2979, 0.674, 0.8653], ["C", "2i", 0.3811, 0.3935, 0.4151], ["C", "2i", 0.391, 0.8993, 0.3852], ["C", "2i", 0.4413, 0.799, 0.1967], ["O", "2i", 0.3409, 0.0332, 0.3174], ["Cl", "2i", 0.0589, 0.3443, 0.6486]]}}, "measured": ["Measured at 100 K: a = 6.913 Å, b = 7.593 Å, c = 15.305 Å, α = 87.07°, β = 84.16° and γ = 79.02° (Boshra et al., Organometallics, 2009; COD 4069613). The relaxed volume is 4.1% smaller. In the measured cell, the relaxed fractional coordinates put every atom but H within 0.08 Å of its measured place, and every H within 0.20 Å. A measured place of H is often rough, above all where it was found with X-rays, which hardly see H and put it too near the atom that it is bonded to."], "notes_on_the_results": {"notes": ["DFT reaches this structure both by itself and after a learned potential has taken the relaxation's first steps. No distortion of lower symmetry was looked for, except any that an order of spins or orbitals brings, so the crystal may be unstable against one.", "The strongest bonds, judged by their lengths, form separate FeSnH₂₀BC₁₄OCl groups, and the shortest contact between those is H–H at 2.20 Å. Between atoms other than H it is C–C at 3.25 Å.", "The formation energy is relative to ferromagnetic bcc Fe, grey Sn, H₂ molecules, α-rhombohedral B, graphite, O₂ molecules and Cl₂ molecules.", "No moments survive from a start with parallel spins.", "The band gap is indirect, from a point near k = (−0.1, 0.17, 0.25) to the zone-boundary point k = (0.5, 0.5, 0.5). The least direct gap lies at the zone-boundary point k = (0.5, 0.5, 0.5). Here k is in the reciprocal axes of the conventional cell."]}, "run_times": {"relaxation_and_ground_state": ["The learned potential PET-OMat, first guess at the structure, which DFT may not use (78 atoms): 32 s on 4 vCPUs (Intel Xeon).", "r²SCAN+rVV10 single point, 3 runs (78 atoms): from 15 s (18 k-points, spin-polarised) to 37 s (12 k-points, spin-polarised) on 16 vCPUs, summing to 77 s.", "r²SCAN+rVV10 relaxation, 5 runs (78 atoms): from 10 s (18 k-points, 2 steps) to 63 s (12 k-points, 12 steps) on 16 vCPUs, summing to 2.9 min.", "r²SCAN+rVV10 single point with band energies, 2 runs (78 atoms, 18 k-points): 21 s (bands at 62 k-points) and 46 s (bands at 46 k-points) on 16 vCPUs.", "r²SCAN+rVV10+SOC single point with band energies (78 atoms, 12 k-points, bands at 14 k-points): 87 s on 16 vCPUs (Intel Xeon).", "Together these used 1.8 vCPU-hours."]}}